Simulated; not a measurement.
{"formula": "Li2MnSiO4", "space_group": "Pmn2_1", "property": "altermagnetism and spin splitting", "method": {"name": "r²SCAN+U (U = 1.7 eV on Mn)", "program": "dft", "known_error": "Its classing of a given order agreed with a second analysis for all 137 antiferromagnets in our tests, so it is as sure as the calculated order and structure."}, "notes": ["In the calculated order, spins are opposed in half of the Mn–Mn pairs at 4.41 Å and in all at 4.97 Å. The real crystal's pattern can be another.", "The remaining notes are on the crystal's structure and ground state.", "In our tests on oxides of divalent Mn or Ni, the gap in r²SCAN with a U was mostly too narrow, by up to 1.8 eV.", "r²SCAN+U can choose the wrong magnetic order, or give one to a crystal that really has none."], "values": {"is_altermagnet": false, "largest_spin_moment_within_a_sphere_μB": 4.08, "best_other_order_less_best_altermagnet_meV_per_magnetic_atom": -3.4}, "structure": {"cell": {"a": 6.312, "b": 5.343, "c": 4.968}, "sites": [["Li", "4b", 0.2492, 0.1691, 0], ["Mn", "2a", 0, 0.3297, 0.4971], ["Si", "2a", 0, 0.6793, 0.0071], ["O", "2a", 0, 0.3839, 0.913], ["O", "2a", 0, 0.6875, 0.3365], ["O", "4b", 0.2118, 0.8212, 0.8932]], "relaxed_in": "r²SCAN+U (U = 1.7 eV on Mn)", "starting_structure": "a measured one from the Crystallography Open Database"}, "ground_state": {"method": "r²SCAN+U", "program": "dft", "energy_above_hull_meV_per_atom": 0, "magnetic_order": "antiferromagnetic"}, "notes_on_the_results": {"notes": ["It isn't an altermagnet, since a translation takes one spin's atoms to the other's, which makes the two spins' bands the same at every k-point. Of the orders that were searched, the best altermagnet lies 3.4 meV per Mn higher. That compares the best order of each sort on the structure and k-points of the search's rougher runs, and so leaves out what each gains by relaxing."]}}